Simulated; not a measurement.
{"formula": "Na2CaCoCl6", "space_group": "R3", "property": "band gap", "method": {"name": "HSE06, without phonons or spin–orbit coupling", "program": "dft", "known_error": "In our tests on 44 magnetic insulators of 3d metals, HSE06 missed the measured gap, mostly an edge of absorption, by 0.7 eV on average, and was usually too wide."}, "notes": ["The least direct gap is taken within one spin.", "HSE06's band edges were sought on its k-mesh, at points where the ground state's bands lie at or near their edges, and where its own levels pointed to a narrower gap. So a place that symmetry doesn't fix is usually taken from those bands, and is only rough.", "Excitations within a partly filled d shell can absorb light far below this gap.", "Coordinates of k are in the reciprocal axes of the conventional cell.", "The remaining notes are on the crystal's structure and ground state.", "r²SCAN+U can choose the wrong magnetic order, or give one to a crystal that really has none."], "caution": "The crystal's structure or ground state is in some doubt; see the notes after the results.", "structure": {"cell": {"a": 6.794, "c": 17.875}, "sites": [["Na", "3a", 0, 0, 0], ["Na", "3a", 0, 0, 0.4976], ["Ca", "3a", 0, 0, 0.2025], ["Co", "3a", 0, 0, 0.7004], ["Cl", "9b", 0.0076, 0.3808, 0.4394], ["Cl", "9b", 0.056, 0.6922, 0.2807]], "relaxed_in": "r²SCAN+U (U = 2.3 eV on Co)", "starting_structure": "a calculated one from the Alexandria database"}, "values": {"band_gap_eV": 4.61, "gap_type": "indirect", "valence_top_at": "near k = (0, 0.5, 0.17)", "conduction_bottom_at": "Γ", "least_direct_gap_eV": 4.68, "least_direct_gap_at": "zone-boundary point k = (0.5, 0, 0.5)", "sizes_of_the_largest_moments_within_atomic_spheres_μB": {"Co": 2.71}}, "ground_state": {"method": "r²SCAN+U", "program": "dft", "energy_above_hull_meV_per_atom": 34, "band_gap_eV": 3.54, "magnetic_order": "ferromagnetic", "kind_of_order_is_decided_in_this_method": false}, "notes_on_the_results": {"notes": ["Both edges belong to the minority spin.", "The remaining notes are on the crystal's structure and ground state.", "The magnetic order is undecided, since the lowest states are too close to rank with confidence."]}, "run_times": {"this_property": ["HSE06 single point with band energies (10 atoms, 3×3×3 k-mesh, bands at 5 k-points, spin-polarised): 21 s on 16 vCPUs (AMD EPYC)."]}}